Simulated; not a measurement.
{"formula": "Mg30CrSnO32", "space_group": "P4/mmm", "property": "band gap", "method": {"name": "HSE06, without phonons or spin–orbit coupling, but for the values that name the coupling", "program": "dft", "known_error": "In our tests on 44 magnetic insulators of 3d metals, HSE06 missed the measured gap, mostly an edge of absorption, by 0.7 eV on average, and was usually too wide."}, "notes": ["Excitations within a partly filled d shell can absorb light far below this gap.", "That is with the moments along c, and is only an estimate, since a magnet's band edges may be other states in the two methods.", "The remaining notes are on the crystal's structure and ground state.", "r²SCAN+U can choose the wrong magnetic order, or give one to a crystal that really has none."], "structure": {"cell": {"a": 8.522, "c": 8.483}, "sites": [["Mg", "1a", 0, 0, 0], ["Mg", "1b", 0, 0, 0.5], ["Mg", "2e", 0, 0.5, 0.5], ["Mg", "2f", 0, 0.5, 0], ["Mg", "4j", 0.2491, 0.2491, 0], ["Mg", "4k", 0.2455, 0.2455, 0.5], ["Mg", "8s", 0.2493, 0, 0.2494], ["Mg", "8t", 0.2439, 0.5, 0.2457], ["Cr", "1c", 0.5, 0.5, 0], ["Sn", "1d", 0.5, 0.5, 0.5], ["O", "2g", 0, 0, 0.2495], ["O", "2h", 0.5, 0.5, 0.2316], ["O", "4i", 0, 0.5, 0.2481], ["O", "4l", 0.2479, 0, 0], ["O", "4m", 0.2465, 0, 0.5], ["O", "4n", 0.2386, 0.5, 0], ["O", "4o", 0.2296, 0.5, 0.5], ["O", "8r", 0.2505, 0.2505, 0.2502]], "relaxed_in": "r²SCAN+U (U = 1 eV on Cr)", "starting_structure": "a calculated one from the Materials Project"}, "values": {"band_gap_eV": 2.72, "gap_type": null, "least_direct_gap_eV": null, "band_gap_with_spin_orbit_eV": 2.72, "sizes_of_the_largest_moments_within_atomic_spheres_μB": {"Cr": 3.04}}, "ground_state": {"method": "r²SCAN+U", "program": "dft", "energy_above_hull_meV_per_atom": 87, "band_gap_eV": 1.43, "band_gap_with_spin_orbit_eV": 1.43, "magnetic_order": "antiferromagnetic"}, "notes_on_the_results": {"notes": ["Whether the gap is direct is left open, since the calculated cell, of 128 atoms, is nearly 64 copies of a smaller one, whose bands it folds together.", "Spin–orbit coupling doesn't change the gap in r²SCAN+U on this structure, and so is taken not to change HSE06's."]}, "run_times": {"this_property": ["HSE06 single point (128 atoms, 4 k-points, spin-polarised): 1.9 min on 32 vCPUs (Intel Xeon)."]}}